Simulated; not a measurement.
{"formula": "V2RhPd", "space_group": "P4/mmm", "property": "magnetocrystalline anisotropy and orbital moments", "method": {"name": "r²SCAN with spin–orbit coupling, in the projected form, by second variation, summed by tetrahedra", "program": "dft", "known_error": "On 20 ferromagnetic metals in our tests, given their measured structures and orders, it had the measured easy direction for 16 and the anisotropy constant within a factor of two for 10, but another order can reverse its sign. r²SCAN has no unique form for spins that can tilt. On 60 random magnets with small cells, in the DFT code but with smearing, older PAW data and coarser k-meshes, the spin–orbit part in its multicollinear form, which we trust less, differed from the projected form's by a median of 21%, and had the other sign for 6. In the projected form, second variation came within 10% of self-consistent runs for 56 of the 58 of those that had both."}, "notes": ["In the calculated order, spins are opposed in all of the V–V pairs at 2.71 Å and in none at 3.61 Å. The real crystal's pattern can be another.", "The anisotropy is for 0 K, and includes the dipolar energy. We haven't tested the orbital moments against measurements.", "The remaining notes are on the crystal's structure and ground state.", "r²SCAN can give a metal moments that are too large, or that the real one lacks, and can choose the wrong order."], "values": {"anisotropy_constant_MJ_per_m3": 0.4, "anisotropy_energy_meV_per_magnetic_atom": 0.068, "easy_axis": "c", "direction_is_clear_of_the_k_point_error": true, "orbital_moments_μB": {"spins along c": {"V": -0.01}, "spins along a": {"V": -0.008}}}, "structure": {"cell": {"a": 2.714, "c": 7.518}, "sites": [["V", "2g", 0, 0, 0.2403], ["Rh", "1c", 0.5, 0.5, 0], ["Pd", "1d", 0.5, 0.5, 0.5]], "relaxed_in": "r²SCAN", "starting_structure": "a calculated one from the Alexandria database"}, "ground_state": {"method": "r²SCAN", "program": "dft", "energy_above_hull_meV_per_atom": 52, "magnetic_order": "antiferromagnetic"}, "notes_on_the_results": {"notes": ["Spin–orbit coupling is added to the collinear state by second variation. In r²SCAN the spin moments within atomic spheres are V ±0.99 μB.", "The easy axis is c. Spins at right angles to it, along a, cost 0.068 meV per magnetic atom more, so K = 0.395 MJ/m³, to within about 0.026 from the k-points and how they are summed.", "In meV per magnetic atom, the energy along a less that along c is made of +0.052 from spin–orbit coupling in second variation with smearing, +0.009 from removing the smearing and +0.007 from the dipolar fields between the atoms (without a sample's shape). Half the change in each element's spin–orbit energy is V +0.010, Rh +0.028, Pd +0.009. That splits what two elements cause together equally between them, and would add up to the first part if second order were exact.", "Orbital moments are means over a site's atoms, projected on orthogonalised (Löwdin) atomic orbitals, in second variation, and positive where parallel to the atom's spin.", "The dipolar part is summed over the spin density of the run without spin–orbit coupling. It leaves out each atom's field on itself, taking an atom to be all the points that lie nearest to it. With touching spheres as the atoms, it would be +0.008 meV per magnetic atom, in place of +0.007.", "In its projected form, r²SCAN sees the spin density only along the direction that is being tested, so a tilt of the spins away from that direction has no exchange field.", "The finest k-mesh has 3,456 points. The directions' energies are summed on it by tetrahedra, which have no smearing but converge more slowly with the k-mesh. The density, the spin and orbital moments and the elements' shares have a Gaussian smearing of 0.1 eV. The PAW data and the cutoff, of 495 eV, are the defaults of the DFT code."]}, "run_times": {"this_property": ["r²SCAN single point (8 atoms, 432 k-points, spin-polarised): 18 s on 4 vCPUs (Intel Xeon).", "NumPy and SciPy, dipolar sum over the spin density: 3 s on 4 vCPUs (Intel Xeon).", "r²SCAN single point with force-theorem magnetic anisotropy, continued from the converged state (8 atoms, 432 k-points, 3,456-point k-mesh for the non-self-consistent bands, spin-polarised): 2.2 min on 4 vCPUs (Intel Xeon).", "Together these used 10 vCPU-minutes."]}}